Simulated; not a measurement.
{"formula": "MgICl", "space_group": "P2_1/m", "property": "effective masses", "method": {"name": "r²SCAN+rVV10 without spin–orbit coupling or phonons, as the bare bands' conductivity masses, averaged over each edge's carriers at 300 K", "program": "The DFT code and BoltzTraP2 26.3.1", "known_error": "In our tests against HSE06 with spin–orbit coupling, r²SCAN's mean masses were 8% off for the electrons of 12 semiconductors and 13% off for the holes of nine, which were mostly too light."}, "notes": ["The layers lie in the ab plane.", "A carrier's mass is the harmonic mean over directions.", "The distance to the next band is the least at one k-point, among the states within 0.1 eV of the edge.", "Spin–orbit coupling on its heavy atoms can change the masses markedly.", "Values are capped at 50 mₑ. A heavier mass is only rough, and the interpolation's noise can make it far too light.", "The remaining notes are on the crystal's structure and ground state.", "The gap of a halide in r²SCAN+rVV10 is typically 25 to 35% too narrow, by our tests.", "With spin–orbit coupling a gap in r²SCAN+rVV10 is usually too narrow, so it needn't be nearer the real one than the gap without."], "structure": {"cell": {"a": 6.672, "b": 3.932, "c": 6.775, "beta": 96.4}, "sites": [["Mg", "2e", 0.2359, 0.25, 0.0033], ["I", "2e", 0.6116, 0.25, 0.2583], ["Cl", "2e", 0.8949, 0.25, 0.8086]], "relaxed_in": "r²SCAN+rVV10", "starting_structure": "a calculated one from the Alexandria database"}, "values": {"electron_mass_mₑ": 0.37, "electron_masses_by_direction_mₑ": {"at 3° from the normal to the ab plane": 0.44, "across that direction": 0.34}, "electron_mass_within_layers_mₑ": 0.34, "electron_density_of_states_mass_mₑ": 0.38, "effective_density_of_conduction_states_at_300_K_per_cm3": 5.8e+18, "conduction_bottom_at": "Γ", "distance_to_the_next_conduction_band_eV": 0.32, "hole_mass_mₑ": 0.74, "hole_masses_by_direction_mₑ": {"along b": 0.27, "along c": 2.9, "normal to the bc plane": "over 50"}, "hole_mass_within_layers_mₑ": 0.54, "hole_density_of_states_mass_mₑ": 2.6, "effective_density_of_valence_states_at_300_K_per_cm3": 1.1e+20, "valence_top_at": "Γ", "distance_to_the_next_valence_band_eV": 0.38}, "ground_state": {"method": "r²SCAN+rVV10", "program": "dft", "energy_above_hull_meV_per_atom": 30, "magnetic_order": "none"}, "notes_on_the_results": {"notes": ["Holes, whose edge lies at Γ: 0.27 mₑ along b, 2.90 along c and 130 normal to the bc plane, with a harmonic mean of 0.74. Within the layers the mass runs from 0.27 mₑ along b to 85 along a, with a harmonic mean of 0.54. Their density-of-states mass, with all bands and valleys, is 2.61 mₑ. At the edge's own wavevector, the next band lies 0.55 eV lower. Among the states within 0.1 eV of the edge, that vertical distance falls to about 0.38 eV."]}, "run_times": {"this_property": ["r²SCAN+rVV10 single point with band energies (6 atoms, 54 k-points, bands at 88 k-points): 13 s on 4 vCPUs (Intel Xeon).", "r²SCAN+rVV10 single point with band energies, 4 runs (6 atoms, 54 k-points): from 5 s (bands at 290 k-points) to 11 s (bands at 320 k-points) on 16 vCPUs (Intel Xeon), summing to 34 s.", "BoltzTraP2, band interpolation and Boltzmann transport (6 atoms, 4 bands, 600 irreducible k-points): 6 s on 4 vCPUs (Intel Xeon).", "Together these used 10 vCPU-minutes."]}}